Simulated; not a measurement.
{"series": "Guests put into the same voids of amorphous Mo₂C, in which only the guest changes", "guest": "Mg", "host": "amorphous Mo₂C", "what": "One extra Mg atom, put in turn into each cell's roomiest void and the roomiest that lies 4.5 Å or more from that, and the lowest way that was found out of the place in which it comes to rest. That can be the site of a host atom, which it has pushed away. These are single hops, often uphill or with neighbours moving too, and not a path across the film.", "method": "Plane-wave PAW DFT in our DFT code, in neutral cells at the host's own lattice, with a Gaussian smearing of 0.1 eV and no vibrational terms. r²SCAN relaxed the atoms to about 0.025 eV/Å, and ran climbing-image elastic bands to 0.06, at the one k-point (¼, ¼, ¼) and without the program's default test that a top has only one unstable direction. Its energies are single points with a search for lower electronic states, on a shifted 2×2×2 mesh, with a smooth cutoff centred on 510 eV, and are extrapolated to no smearing. PBEsol and RPBE have the same structures, scaled to the host's volume in that functional, with no relaxation or search of their own, so a very low barrier can come out negative. They start from r²SCAN's state, or for a foreign guest from V to Ni afresh, with a moment on it.", "search": "The learned potential PET-MAD-S 1.6 let the guest fall, up to six times, to any lower state that it found within 2 Å or behind a barrier under 0.3 eV. It then pulled it in up to 16 directions until it rested in a well 2 Å or more away, and relaxed up to six of those paths. r²SCAN ran up to four of the lowest. From r²SCAN's start, another learned potential then made bands to up to 32 points around the guest, and r²SCAN ran up to three of the lowest. Where r²SCAN met a lower start, both searches proposed again from there, for up to six rounds in all. r²SCAN's lowest band from the last start that moves the guest 1.8 Å or more is given, with any that ends in a well preferred. In 1 of the voids a like guest's result pointed to a much lower path or site, so its path, or its whole structure with this guest in its place, was tried too, with more rounds from any lower start. ", "definitions": "The solution energy is the cell's with the guest, less the host's and that of an atom of the guest's element. Where the host relaxed to a lower state once the guest was taken out, that state is the reference (host_settled_by_eV). The barrier is the path's top over its start, and the top over the element is the sum of those two. Any settling of the glass along the path counts in its top and end. An element's reference is its crystal, relaxed in each functional: hexagonal close-packed Mg. A rate is (kT/h) exp(−barrier/kT), with that prefactor assumed, for a guest that is already at the start. It ignores the hop back, and so is no rate of diffusion. Neighbours lie within 0.45 Å of the sum of the two covalent radii. Charges and volumes are Bader's, and are null where the program warned of unstable basins at or beside the guest, and for Be, whose charges proved erratic. Moments are Hirshfeld's, and in a host that is otherwise no magnet a small one on the cell alone may be an artefact. atoms_near lists those within 3.6 Å of the guest, by their x, y and z from it in Å. band is at the one k-point, and gives each image's distance of the guest from its start in Å, and its energy in eV. Of the other bands, an unfinished one was usually stopped as too high, so its top is no saddle, and one to no well ends under 0.05 eV below its top. band's_warnings are the program's own codes. estimated_change_at_a_relaxed_volume_eV comes from the pressures and the bulk modulus, and isn't included in any value.", "lab_check": "This missed its check. It rests on three loose measurements of Cu's activation energy, with a mark of 25% on average. The last probably includes the energy of solution, and our mean top over the element is 58% under it. We found no value that we could use for amorphous Ta–N, Ta–Si–N, Ti–Si–N, W–N or a carbide. In 32 scored cases in metallic glasses the same barrier was on average 53% off, and too low in all. So these single hops' barriers and rates shouldn't be taken for those of long-range diffusion. No solution energy was checked.", "known_errors": "Sites differ, so in nitrides and carbides a case's mean solution energy has a standard error of about 0.24 eV (34% of its typical size), and its mean barrier one of 0.23 eV (18%). In other hosts those are 0.16 eV (26%) and 0.18 eV (16%). A missed path leaves a barrier too high, and a missed site leaves a solution energy too high and usually its barrier too low. A settling of the glass that no run exposed counts as binding, and leaves a solution energy too low. The later rounds of the search lowered the first round's top by over 0.1 eV in 161 of 791 voids. In 5% of hops the motion across the top is chiefly the host's, so the barrier of the guest's own step may differ. In 15 cases, a search twice as hard from another seed moved 90 solution energies by a mean of 0.24 eV (31% of their mean size): 22 down and 14 up by over 0.1 eV, and at worst by 2.0. It moved 88 barriers by a mean of 0.29 eV (22% of their mean size): 22 down and 24 up by over 0.1 eV, and at worst by 2.5. It moved those 15 cases' mean barriers by a mean of 0.16 eV (12% of their mean size). Going from the one k-point to the mesh moved 1309 barriers of voids and vacancies by a mean of 0.05 eV (5% of their mean size), and a 3×3×3 mesh then moved 16 voids' barriers by a mean of 0.02 eV (1% of their mean size). VASP's r²SCAN, on the same structures, differed from 23 barriers by a mean of 0.005 eV (0.5% of their mean size). The test of a top's order left 13 voids' barriers unchanged, 12 of them in metallic glasses. Three more, in trial cells of nitrides, gave no comparison, as the repeat found a lower start. No larger cell was tried.", "the_host": {"cells": "3 periodic cells with no surface, chosen from four or five for a low energy and no strong Bragg peak, though so small a cell can be partly ordered or demixed. Learned potentials quenched them from the melt (NEP89, under 1 GPa, at about 40 and 200 K/ps). The learned PET-MAD-S 1.6 annealed each briefly and kept whichever of 470 or more local disturbances, swaps of unlike atoms among them, lowered it, and r²SCAN relaxed it to about zero stress. Such a glass can still settle further, and a deposited film can be more porous, less pure or crystalline.", "atoms_in_a_cell": {"C": 36, "Mo": 72}, "in_r²SCAN_without_spin": {"density_g_cm3": 9.02, "one_cell's_rough_bulk_modulus_GPa": 280, "states_at_the_Fermi_level_per_eV_and_atom": 0.53, "mean_Bader_charges_e": {"Mo": 0.74}}}, "over_the_voids": {"solution_energy_eV": {"count": 6, "r²SCAN's_range": [0.53, 3.12], "r²SCAN's_standard_error": 0.4, "methods'_agreement_beyond_0.05_eV": {"on_each_member's_sign": {"agree": 6, "disagree": 0}, "on_each_pair's_order": {"agree": 13, "disagree": 1, "too_close_to_tell": 1}}}, "barrier_eV": {"count": 6, "r²SCAN's_range": [0.82, 3.26], "r²SCAN's_standard_error": 0.37, "methods'_agreement_beyond_0.05_eV": {"on_each_member's_sign": {"agree": 6, "disagree": 0}, "on_each_pair's_order": {"agree": 15, "disagree": 0}}}, "top_over_the_element_eV": {"count": 6, "r²SCAN's_range": [2.99, 4.08], "r²SCAN's_standard_error": 0.17, "methods'_agreement_beyond_0.05_eV": {"on_each_member's_sign": {"agree": 6, "disagree": 0}, "on_each_pair's_order": {"agree": 14, "disagree": 0, "too_close_to_tell": 1}}}}, "voids": [{"cell": 1, "solution_energy_eV": {"r²SCAN": 0.53, "PBEsol": 0.7, "RPBE": 0.64}, "barrier_eV": {"r²SCAN": 2.46, "PBEsol": 2.38, "RPBE": 2.38}, "top_over_the_element_eV": {"r²SCAN": 2.99, "PBEsol": 3.08, "RPBE": 3.02}, "end_over_start_eV": {"r²SCAN": 0.49, "PBEsol": 0.49, "RPBE": 0.45}, "log10_of_the_hop's_rate_per_s": {"100 °C": {"r²SCAN": -20.4, "PBEsol": -19.3, "RPBE": -19.3, "spread": 1.1}, "400 °C": {"r²SCAN": -5.3, "PBEsol": -4.7, "RPBE": -4.7, "spread": 0.6}}, "in_r²SCAN": {"start's_distance_from_the_void_Å": 1.3, "at_the_start": {"neighbours": {"C": {"count": 2, "shortest_Å": 2.15, "mean_Å": 2.2}, "Mo": {"count": 9, "shortest_Å": 2.65, "mean_Å": 2.91}}, "charge_e": 1.56, "volume_Å³": 5.3, "moment_μB": 0.0}, "host_atoms_displaced_over_1_Å_at_the_start": {"C": 1, "Mo": 2}, "rise_in_the_cell's_pressure_on_insertion_GPa": 3.47, "estimated_change_at_a_relaxed_volume_eV": {"solution_energy": -0.18, "barrier": 0.01}, "at_the_top": {"neighbours": {"C": {"count": 2, "shortest_Å": 2.2, "mean_Å": 2.34}, "Mo": {"count": 9, "shortest_Å": 2.42, "mean_Å": 2.78}}, "charge_e": 1.55, "volume_Å³": 4.9, "moment_μB": 0.0}, "moving_most_across_the_top": "Mo, 2.4 Å from the guest", "at_the_end": {"neighbours": {"C": {"count": 2, "shortest_Å": 2.23, "mean_Å": 2.37}, "Mo": {"count": 10, "shortest_Å": 2.58, "mean_Å": 2.94}}, "charge_e": 1.53, "volume_Å³": 5.4, "moment_μB": 0.0}, "jump_Å": 2.34, "neighbours_left_behind": 8, "other_atoms_that_moved_over_1_Å": ["Mo 3.0"], "band": [[0.0, 0.0], [0.7, 0.37], [1.4, 0.89], [1.7, 1.63], [1.8, 2.52], [1.9, 2.07], [1.9, 1.73], [2.0, 1.31], [1.9, 1.04], [2.1, 0.72], [2.3, 0.61]], "other_bands'_tops_eV": ["3.70 (unfinished)", "4.57 (unfinished)", "5.23 (unfinished)", "6.24 (unfinished)"], "moved_with_spin": false, "rise_in_the_cell's_pressure_from_start_to_top_GPa": -0.15}}, {"cell": 1, "solution_energy_eV": {"r²SCAN": 1.0, "PBEsol": 1.17, "RPBE": 1.15}, "barrier_eV": {"r²SCAN": 3.07, "PBEsol": 3.01, "RPBE": 2.97}, "top_over_the_element_eV": {"r²SCAN": 4.08, "PBEsol": 4.18, "RPBE": 4.11}, "end_over_start_eV": {"r²SCAN": 2.51, "PBEsol": 2.44, "RPBE": 2.47}, "log10_of_the_hop's_rate_per_s": {"100 °C": {"r²SCAN": -28.6, "PBEsol": -27.7, "RPBE": -27.2, "spread": 1.4}, "400 °C": {"r²SCAN": -9.9, "PBEsol": -9.4, "RPBE": -9.1, "spread": 0.8}}, "in_r²SCAN": {"start's_distance_from_the_void_Å": 0.5, "at_the_start": {"neighbours": {"C": {"count": 2, "shortest_Å": 2.16, "mean_Å": 2.3}, "Mo": {"count": 10, "shortest_Å": 2.63, "mean_Å": 2.83}}, "charge_e": 1.58, "volume_Å³": 4.8, "moment_μB": 0.0}, "host_atoms_displaced_over_1_Å_at_the_start": {"C": 1}, "rise_in_the_cell's_pressure_on_insertion_GPa": 3.14, "estimated_change_at_a_relaxed_volume_eV": {"solution_energy": -0.15, "barrier": -0.03}, "at_the_top": {"neighbours": {"C": {"count": 3, "shortest_Å": 2.21, "mean_Å": 2.31}, "Mo": {"count": 9, "shortest_Å": 2.51, "mean_Å": 2.9}}, "charge_e": 1.57, "volume_Å³": 5.0, "moment_μB": 0.0}, "moving_most_across_the_top": "C, 4.0 Å from the guest", "at_the_end": {"neighbours": {"C": {"count": 3, "shortest_Å": 2.21, "mean_Å": 2.25}, "Mo": {"count": 10, "shortest_Å": 2.44, "mean_Å": 2.92}}, "charge_e": 1.57, "volume_Å³": 4.8, "moment_μB": 0.0}, "jump_Å": 2.67, "neighbours_left_behind": 7, "other_atoms_that_moved_over_1_Å": ["Mo 1.6", "C 1.3", "Mo 1.0"], "band": [[0.0, 0.0], [0.1, 0.03], [0.1, 0.55], [0.8, 1.95], [2.0, 2.85], [2.3, 2.93], [2.7, 2.39]], "other_bands'_tops_eV": ["2.93", "3.47 (unfinished)", "3.63 (unfinished)", "3.86 (unfinished)", "3.86 (unfinished)"], "moved_with_spin": false, "rise_in_the_cell's_pressure_from_start_to_top_GPa": 0.29}}, {"cell": 2, "solution_energy_eV": {"r²SCAN": 3.12, "PBEsol": 3.03, "RPBE": 3.2}, "barrier_eV": {"r²SCAN": 0.82, "PBEsol": 0.87, "RPBE": 0.71}, "top_over_the_element_eV": {"r²SCAN": 3.93, "PBEsol": 3.91, "RPBE": 3.91}, "end_over_start_eV": {"r²SCAN": 0.32, "PBEsol": 0.47, "RPBE": 0.3}, "log10_of_the_hop's_rate_per_s": {"100 °C": {"r²SCAN": 1.9, "PBEsol": 1.1, "RPBE": 3.3, "spread": 2.2}, "400 °C": {"r²SCAN": 7.0, "PBEsol": 6.6, "RPBE": 7.8, "spread": 1.2}}, "in_r²SCAN": {"start's_distance_from_the_void_Å": 0.6, "at_the_start": {"neighbours": {"C": {"count": 2, "shortest_Å": 2.08, "mean_Å": 2.12}, "Mo": {"count": 8, "shortest_Å": 2.46, "mean_Å": 2.57}}, "charge_e": 1.55, "volume_Å³": 4.2, "moment_μB": 0.0}, "host_atoms_displaced_over_1_Å_at_the_start": {}, "rise_in_the_cell's_pressure_on_insertion_GPa": 2.25, "estimated_change_at_a_relaxed_volume_eV": {"solution_energy": -0.07, "barrier": -0.06}, "at_the_top": {"neighbours": {"C": {"count": 2, "shortest_Å": 2.17, "mean_Å": 2.21}, "Mo": {"count": 9, "shortest_Å": 2.39, "mean_Å": 2.77}}, "charge_e": 1.56, "volume_Å³": 4.7, "moment_μB": 0.0}, "moving_most_across_the_top": "Mo, 2.4 Å from the guest", "at_the_end": {"neighbours": {"C": {"count": 2, "shortest_Å": 2.14, "mean_Å": 2.21}, "Mo": {"count": 10, "shortest_Å": 2.4, "mean_Å": 2.83}}, "charge_e": 1.55, "volume_Å³": 4.7, "moment_μB": 0.0}, "jump_Å": 2.47, "neighbours_left_behind": 5, "other_atoms_that_moved_over_1_Å": ["Mo 1.2"], "band": [[0.0, 0.0], [0.2, 0.1], [0.5, -0.05], [0.7, 0.08], [1.0, 0.22], [1.4, 0.47], [1.7, 0.74], [2.1, 0.43], [2.5, 0.3]], "band's_warnings": ["neb_end_point"], "other_bands'_tops_eV": ["0.87 (unfinished)", "1.22 (unfinished)", "1.40 (unfinished)", "1.56 (unfinished)", "1.61 (unfinished)"], "moved_with_spin": false, "rise_in_the_cell's_pressure_from_start_to_top_GPa": 0.76}}, {"cell": 2, "solution_energy_eV": {"r²SCAN": 1.9, "PBEsol": 1.81, "RPBE": 1.97}, "barrier_eV": {"r²SCAN": 1.67, "PBEsol": 1.82, "RPBE": 1.6}, "top_over_the_element_eV": {"r²SCAN": 3.57, "PBEsol": 3.63, "RPBE": 3.57}, "end_over_start_eV": {"r²SCAN": 0.66, "PBEsol": 0.67, "RPBE": 0.63}, "log10_of_the_hop's_rate_per_s": {"100 °C": {"r²SCAN": -9.7, "PBEsol": -11.7, "RPBE": -8.8, "spread": 2.9}, "400 °C": {"r²SCAN": 0.6, "PBEsol": -0.5, "RPBE": 1.1, "spread": 1.6}}, "in_r²SCAN": {"start's_distance_from_the_void_Å": 1.3, "at_the_start": {"neighbours": {"C": {"count": 3, "shortest_Å": 2.13, "mean_Å": 2.34}, "Mo": {"count": 9, "shortest_Å": 2.54, "mean_Å": 2.77}}, "charge_e": 1.58, "volume_Å³": 4.7, "moment_μB": 0.0, "atoms_near": "C 1.99 0.09 -0.77; C 0.04 1.78 1.50; Mo 1.14 -1.82 -1.35; Mo -0.90 0.11 2.39; C -0.45 1.71 -1.86; Mo -2.52 -0.69 0.29; Mo 1.33 2.26 -0.57; Mo -1.45 2.36 0.00; Mo -1.76 0.07 -2.19; Mo 1.97 0.73 1.97; C 0.60 -1.26 2.54; Mo -0.10 -2.80 1.03; Mo 1.03 0.48 -2.90; C -0.17 -1.23 -2.92; C -3.09 1.29 -0.74; C 1.88 -2.94 0.30; Mo 3.25 -1.26 0.38"}, "host_atoms_displaced_over_1_Å_at_the_start": {"C": 1, "Mo": 1}, "rise_in_the_cell's_pressure_on_insertion_GPa": 2.74, "estimated_change_at_a_relaxed_volume_eV": {"solution_energy": -0.11, "barrier": -0.07}, "at_the_top": {"neighbours": {"C": {"count": 3, "shortest_Å": 2.11, "mean_Å": 2.25}, "Mo": {"count": 9, "shortest_Å": 2.63, "mean_Å": 2.86}}, "charge_e": 1.6, "volume_Å³": 4.8, "moment_μB": 0.0}, "moving_most_across_the_top": "Mo, 3.1 Å from the guest", "at_the_end": {"neighbours": {"C": {"count": 4, "shortest_Å": 2.07, "mean_Å": 2.22}, "Mo": {"count": 8, "shortest_Å": 2.61, "mean_Å": 2.83}}, "charge_e": 1.64, "volume_Å³": 4.6, "moment_μB": 0.0}, "jump_Å": 1.95, "neighbours_left_behind": 4, "other_atoms_that_moved_over_1_Å": ["Mo 2.1", "Mo 1.6"], "band": [[0.0, 0.0], [0.0, 0.38], [0.0, 0.5], [0.2, 0.71], [0.3], [0.5, 1.01], [0.7, 0.9], [1.2, 0.99], [1.5, 1.01], [1.8, 1.11], [1.9, 0.82]], "other_bands'_tops_eV": ["1.89", "1.91", "2.57 (unfinished)", "2.63 (unfinished)", "2.89 (unfinished)"], "moved_with_spin": false, "rise_in_the_cell's_pressure_from_start_to_top_GPa": 0.75}}, {"cell": 3, "barrier_eV": {"PBEsol": 1.91, "RPBE": 1.77}, "end_over_start_eV": {"PBEsol": 1.51, "RPBE": 1.11}, "log10_of_the_hop's_rate_per_s": {"100 °C": {"r²SCAN": -14.2, "PBEsol": -12.9, "RPBE": -11.0, "spread": 3.2}, "400 °C": {"r²SCAN": -1.9, "PBEsol": -1.2, "RPBE": -0.1, "spread": 1.8}}, "in_r²SCAN": {"start's_distance_from_the_void_Å": 0.2, "at_the_start": {"neighbours": {"C": {"count": 4, "shortest_Å": 2.04, "mean_Å": 2.13}, "Mo": {"count": 9, "shortest_Å": 2.53, "mean_Å": 2.76}}, "charge_e": 1.61, "volume_Å³": 4.2, "moment_μB": 0.0}, "host_atoms_displaced_over_1_Å_at_the_start": {}, "rise_in_the_cell's_pressure_on_insertion_GPa": 1.65, "estimated_change_at_a_relaxed_volume_eV": {"solution_energy": -0.04, "barrier": -0.07}, "at_the_top": {"neighbours": {"C": {"count": 2, "shortest_Å": 2.18, "mean_Å": 2.27}, "Mo": {"count": 7, "shortest_Å": 2.47, "mean_Å": 2.75}}, "charge_e": 1.51, "volume_Å³": 5.5, "moment_μB": 0.0, "atoms_near": "C 2.03 -0.37 -0.70; C -1.90 -1.29 0.60; Mo 0.71 0.71 -2.26; Mo -0.53 -1.18 2.16; Mo -2.41 0.77 0.60; Mo 1.29 -2.37 -0.32; Mo 0.03 2.70 0.76; C 0.41 -1.76 -2.17; Mo 2.29 -0.38 1.66; C 1.87 1.73 1.42; C -1.35 0.63 -2.87; Mo 2.97 1.40 -0.36"}, "moving_most_across_the_top": "the guest", "at_the_end": {"neighbours": {"C": {"count": 2, "shortest_Å": 2.21, "mean_Å": 2.3}, "Mo": {"count": 11, "shortest_Å": 2.56, "mean_Å": 2.91}}, "charge_e": 1.52, "volume_Å³": 5.2, "moment_μB": 0.0}, "jump_Å": 3.14, "neighbours_left_behind": 8, "other_atoms_that_moved_over_1_Å": ["C 2.1", "Mo 1.4"], "band": [[0.0, 0.0], [0.2, 0.14], [0.4, 0.39], [0.4, 0.8], [0.4, 0.78], [1.0, 1.28], [1.9, 1.97], [2.5, 1.67], [2.9, 1.59], [3.1, 1.5], [3.1, 1.37]], "other_bands'_tops_eV": ["2.31", "2.31", "2.31 (unfinished)", "2.82 (unfinished)", "3.10 (unfinished)"], "moved_with_spin": false, "rise_in_the_cell's_pressure_from_start_to_top_GPa": 1.1}}, {"cell": 3, "took_the_site_of_a_host_atom": "Mo", "solution_energy_eV": {"r²SCAN": 0.6, "PBEsol": 0.55, "RPBE": 0.7}, "barrier_eV": {"r²SCAN": 3.26, "PBEsol": 3.2, "RPBE": 3.04}, "top_over_the_element_eV": {"r²SCAN": 3.86, "PBEsol": 3.75, "RPBE": 3.74}, "end_over_start_eV": {"r²SCAN": 1.86, "PBEsol": 1.75, "RPBE": 1.73}, "log10_of_the_hop's_rate_per_s": {"100 °C": {"r²SCAN": -31.1, "PBEsol": -30.4, "RPBE": -28.1, "spread": 3.0}, "400 °C": {"r²SCAN": -11.2, "PBEsol": -10.8, "RPBE": -9.6, "spread": 1.6}}, "in_r²SCAN": {"start's_distance_from_the_void_Å": 1.9, "at_the_start": {"neighbours": {"C": {"count": 3, "shortest_Å": 2.35, "mean_Å": 2.42}, "Mo": {"count": 13, "shortest_Å": 2.73, "mean_Å": 3.08}}, "charge_e": 1.63, "volume_Å³": 5.3, "moment_μB": 0.0, "atoms_near": "C 0.15 2.16 0.92; C -1.84 0.00 1.60; C -1.64 0.54 -1.78; Mo -1.38 -1.67 -1.65; C 2.72 -0.33 0.56; Mo 2.43 0.25 -1.45; Mo -0.16 0.08 2.91; Mo 2.26 1.53 1.19; Mo 1.14 2.63 -1.03; Mo -1.52 2.51 -0.85; Mo -3.10 0.13 -0.20; Mo -2.00 -2.02 1.31; Mo 1.14 -1.76 -2.38; Mo -1.83 2.04 1.74; Mo 0.13 0.96 -3.12; Mo 0.20 -3.26 0.43; Mo 1.97 -1.52 2.17"}, "host_atoms_displaced_over_1_Å_at_the_start": {"Mo": 2}, "rise_in_the_cell's_pressure_on_insertion_GPa": 2.54, "estimated_change_at_a_relaxed_volume_eV": {"solution_energy": -0.09, "barrier": -0.13}, "at_the_top": {"neighbours": {"C": {"count": 1, "shortest_Å": 2.33, "mean_Å": 2.33}, "Mo": {"count": 9, "shortest_Å": 2.61, "mean_Å": 2.91}}, "charge_e": 1.55, "volume_Å³": 5.6, "moment_μB": 0.0, "atoms_near": "C 1.77 -0.37 1.46; Mo -0.35 -1.82 -1.84; Mo 0.87 1.64 1.97; Mo 1.98 -1.97 0.11; Mo -0.38 2.75 -0.39; Mo -1.47 0.08 2.41; Mo 0.97 1.19 -2.47; C -1.30 2.12 1.59; Mo -1.68 0.95 -2.44; Mo 0.57 -1.56 2.64; Mo -2.77 -1.49 -0.90; C -3.14 0.64 -0.97; Mo -1.27 -3.07 1.02; Mo 2.41 2.47 -0.47"}, "moving_most_across_the_top": "Mo, 5.4 Å from the guest", "at_the_end": {"neighbours": {"C": {"count": 2, "shortest_Å": 2.31, "mean_Å": 2.32}, "Mo": {"count": 10, "shortest_Å": 2.64, "mean_Å": 2.83}}, "charge_e": 1.57, "volume_Å³": 4.8, "moment_μB": 0.0}, "jump_Å": 2.65, "neighbours_left_behind": 10, "other_atoms_that_moved_over_1_Å": ["Mo 2.9", "Mo 2.5", "Mo 1.9", "Mo 1.7"], "band": [[0.0, 0.0], [0.1, 0.43], [0.4, 0.84], [0.8, 2.56], [0.9, 2.58], [1.6, 3.3], [2.2, 1.94], [2.4, 1.79], [2.5, 1.24], [2.5, 1.88], [2.6, 1.82]], "band's_warnings": ["neb_end_point"], "other_bands'_tops_eV": ["3.47", "4.01 (unfinished)", "5.31 (unfinished)", "5.89 (unfinished)", "5.90 (unfinished)"], "moved_with_spin": false, "rise_in_the_cell's_pressure_from_start_to_top_GPa": 1.37}}], "run_times": ["a search for paths on the learned potential PET-MAD-S 1.6 (109 atoms): 4,776 s on 16 vCPUs (AMD EPYC).", "r²SCAN relaxations and elastic bands in our DFT code, for a guest in a void, 18 runs (109 atoms): 37 to 136 s each on one H100.", "searches for saddles and their ends with a learned potential, and not DFT, 8 runs (109 atoms): 64 to 221 s each on one shared H100.", "searches for lower electronic states, and single points in r²SCAN, PBEsol and RPBE, in our DFT code, 8 runs (108 to 109 atoms): 29 to 82 s each on one H100.", "a search for paths on the learned potential PET-MAD-S 1.6, 3 runs (109 atoms): 1,562 to 2,265 s each on 4 vCPUs (AMD EPYC).", "r²SCAN relaxation of an element's crystal in our DFT code (2 atoms): 7 s on 8 vCPUs (AMD EPYC).", "PBEsol relaxation of an element's crystal in our DFT code (2 atoms): 6 s on 8 vCPUs (AMD EPYC).", "RPBE relaxation of an element's crystal in our DFT code (2 atoms): 7 s on 8 vCPUs (AMD EPYC).", "searches for lower electronic states, and single points in r²SCAN, PBEsol and RPBE, in our DFT code (108 atoms): 27 s on one H200."]}